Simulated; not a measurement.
{"formula": "Pt5Se4", "space_group": "P2_1/c", "property": "dilute substitutional solute", "of": {"solute": "P"}, "method": {"name": "r²SCAN supercell, relaxed in a fixed cell and corrected for its strain", "program": "dft", "known_error": "In pure non-magnetic metals, plain r²SCAN missed 22 measured heats of solution by 0.13 eV on average and up to 0.5, 32 changes of volume by 0.6 Å³ and up to 3.8, with transition metals' the worst, and 18 bindings with a vacancy by 0.07 eV and up to 0.2, and all three heats at saturation were 0.3 to 0.7 eV too high; no compound was checked."}, "notes": ["One atom of P took the place of one of Se or Pt in a supercell of 72 atoms that repeats every 11.4 Å, and the atoms were relaxed in the fixed cell. Each of five unlike sites was calculated.", "An element's sites are numbered in the order in which the structure lists them.", "The values leave out spin–orbit coupling."], "values": {"replaces": "Se", "site": ["Se", "4e", 0.4861, 0.5399, 0.3559], "heat_of_solution_from_its_element_eV": -1.06, "chemical_potential_of_the_replaced_atom_for_that_heat_from_its_element_eV": -0.84, "heat_of_solution_at_saturation_eV": 0.27, "change_of_volume_Å3_per_solute_atom": -4.3}, "structure": {"cell": {"a": 6.622, "b": 4.648, "c": 11.21, "beta": 101.6}, "sites": [["Pt", "2a", 0, 0, 0], ["Pt", "4e", 0.2232, 0.1616, 0.673], ["Pt", "4e", 0.3315, 0.6684, 0.0023], ["Se", "4e", 0.0887, 0.135, 0.3622], ["Se", "4e", 0.4861, 0.5399, 0.3559]], "relaxed_in": "r²SCAN", "starting_structure": "a measured one from the Crystallography Open Database"}, "ground_state": {"method": "r²SCAN", "program": "dft", "energy_above_hull_meV_per_atom": 0, "magnetic_order": "none"}, "notes_on_the_results": {"notes": ["Its heat of solution on Se2 is −1.06 eV, counted from black P (space group Cmce; measured enthalpies usually start from red P or else from white P, which lies higher), so dissolving it gives off heat. That is for the growth of the host that favours the solute most, with a chemical potential, counted from the element at 0 K, of −0.84 eV for Se, in equilibrium with elemental Pt. The heat would be −1.05 eV on Se1, 0.37 eV on Pt1, 0.43 eV on Pt3 and 0.66 eV on Pt2, in the growth that favours each. So those differences needn't be site preferences. The P prefers the site of Se2 to that of Pt1 by 1.64 eV where the host is grown poorest in Se, and the site of Se2 to that of Pt1 by 1.17 eV where it is poorest in Pt. At saturation the heat on Se2 is 0.27 eV, with chemical potentials, counted from the elements at 0 K, of −1.10 eV for P and −0.61 eV for Se, in equilibrium with solid PtP₂ from the Materials Project and solid Pt₅P₂ from the Materials Project. The higher the heat at saturation, the less dissolves.", "With the P on Se2, relaxing moves the nearest atoms: 4 Pt by 0.13 Å inwards on average. The P ends 0.04 Å off the site, and as nearest neighbours has 4 Pt at 2.32 to 2.46 Å. By the cell's stress and the host's bulk modulus, each atom of P would shrink the crystal by 4.3 Å³, or 23% of a mean atom's volume. This state has no moments, and no run started with one on the solute.", "On Se1 the P would change the volume by −4.7 Å³, and has 4 Pt at 2.29 to 2.49 Å. On Pt1 it would change the volume by −1.4 Å³, and has 2 Se at 2.56 Å and 4 Pt at 2.59 Å. On Pt3 it would change the volume by −0.8 Å³, and has 3 Pt at 2.39 to 2.65 Å and 3 Se at 2.51 to 2.76 Å. On Pt2 it would change the volume by +3.5 Å³, and has 2 Pt at 2.32 to 2.37 Å and 5 Se at 2.49 to 3.07 Å.", "No site between the atoms was calculated. Each cell was relaxed again after the P had been pushed 0.3 Å off its place, so that no symmetry could hold it. That gained no more than 0.02 eV. A lower form may still have been missed. Zero-point motion and the entropy of vibrations are left out."]}, "run_times": {"this_property": ["Choice of a supercell: 3 s on 16 vCPUs (AMD EPYC).", "r²SCAN single point (18 atoms, 500 k-points): 55 s on 16 vCPUs (AMD EPYC).", "r²SCAN single point, 12 runs: from 35 s (18 atoms, 500 k-points) to 8.1 min (72 atoms, 5×5×5 k-mesh) on 16 vCPUs (AMD EPYC), summing to 48 min.", "r²SCAN relaxation in a fixed cell, 15 runs (72 atoms, 16 k-points): from 63 s (4 steps) to 2.8 min (7 steps) on 16 vCPUs (AMD EPYC), summing to 32 min.", "Together these used 21 vCPU-hours.", "Its runs, timed or not, include those on the perfect crystal, but not any shared ones behind its elements' energies and its competing phases."]}}